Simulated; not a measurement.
{"material": "amorphous Ca₀.₇Zr₀.₃O₁.₃ on 4H-SiC", "family": "amorphous insulators on GaN and silicon carbide", "design": {"channel": "4H-SiC", "host": "Ca", "guest": "Zr", "share": 0.3, "nitrogen": 0}, "what": "one cell of amorphous Ca₀.₇Zr₀.₃O₁.₃", "formula": "Ca33Zr14O61", "method": "Quenched from the melt with the learned potential PET-MAD, which also gave the vibrations, and relaxed with its cell in r²SCAN (our DFT code). The gap with vibrations is from one snapshot, so its difference from the gap at rest is noisy. A gap is at Γ. It passes over one filled level for every 20 anions, and up to as many empty ones that are spread over fewer than ten atoms. The optical permittivity is from r²SCAN in VASP.", "check_against_measurements": {"summary": "Barriers for holes were compared with 18 photoemission values from three groups, mostly of simple oxides on GaN. A change of insulator within one group's values was 0.63 eV off, against 1.03 eV for predicting no change, but among the metal oxides alone it was hardly better than predicting no change. Barriers for electrons failed the same check (1.6 eV off, no better than no change), and oxynitrides, the interface's own dipole and the other properties are unchecked.", "properties": {"barrier for holes": {"bar": "missed, with an error in a change of 0.63 eV, where 0.5 was allowed and predicting no change gives 1.03", "least_change_taken_as_resolved": "0.65 eV"}}, "failed": {"barrier for electrons": "an error in a change of 1.63 eV, against a bar of 0.50 and 1.60 for predicting no change"}}, "known_limit": "Against 12 measured cases on GaN and SiC, ten of this method's conduction edges were within about 0.8 eV, as often high as low. MgO's was about 3 eV too low, and that of an oxide of Al and Ti 1.5 eV too high. So a change in the barrier for electrons between insulators was no better than predicting none.", "caveats": ["By our own rule, a cell is partly crystallised if its cations' strongest Bragg peak is over half a perfect crystal's. Glassy ones have 0.15 to 0.4 of it, and some lie between.", "The hybrid's gaps of these glasses can miss those of real films by about 2 eV either way. Silica's is 9.9 eV against a measured 8.9 (Afanas'ev and Stesmans, 2000), and MgO's barriers on GaN are 2.3 eV for holes and 0.1 for electrons, against a measured 1.2 and 2.8 (Supardan and colleagues, 2019)."], "quench_ps": 13.8, "partly_crystallised": false, "density_g_cm3": 3.527, "optical_permittivity_zz": 3.48, "gap_ev": {"r2scan": 3.284, "hse06": 4.262, "dielectric_dependent_pbe0": 5.318, "dielectric_dependent_pbe0_with_vibrations": 5.104}, "cations": {"Ca": {"anions_around": 5.394, "median_bond_angstrom": 2.346}, "Zr": {"anions_around": 5.643, "median_bond_angstrom": 2.085}}, "largest_force_left_ev_angstrom": 0.039, "structure_from_learned_potential": {"lattice_angstrom": [[11.924, 0.0, 0.0], [0.0, 11.924, 0.0], [0.0, 0.0, 11.924]], "sites_fractional": [["Ca", 0.9109, 0.0855, 0.7187], ["Ca", 0.9896, 0.1157, 0.9943], ["Ca", 0.0321, 0.4384, 0.433], ["O", 0.6068, 0.1899, 0.518], ["Ca", 0.42, 0.3742, 0.6617], ["O", 0.9358, 0.5793, 0.3697], ["Ca", 0.8002, 0.5685, 0.5045], ["Zr", 0.3646, 0.7426, 0.2085], ["O", 0.8004, 0.4254, 0.1551], ["O", 0.8838, 0.9924, 0.3879], ["O", 0.3506, 0.9084, 0.5123], ["Ca", 0.4033, 0.2448, 0.1267], ["O", 0.7282, 0.0659, 0.8087], ["O", 0.439, 0.7605, 0.9122], ["O", 0.8446, 0.4797, 0.8438], ["O", 0.014, 0.2306, 0.6483], ["Zr", 0.8425, 0.6482, 0.7858], ["Zr", 0.6603, 0.7983, 0.2474], ["Ca", 0.3822, 0.146, 0.818], ["Ca", 0.86, 0.6083, 0.207], ["Ca", 0.3019, 0.4832, 0.4333], ["Ca", 0.0052, 0.1188, 0.4728], ["O", 0.6676, 0.4177, 0.4347], ["O", 0.5395, 0.2583, 0.7721], ["Zr", 0.736, 0.043, 0.4302], ["O", 0.0584, 0.971, 0.6171], ["O", 0.1614, 0.5043, 0.5467], ["Ca", 0.5553, 0.5577, 0.3603], ["Ca", 0.9591, 0.8887, 0.2461], ["O", 0.0525, 0.8104, 0.4202], ["O", 0.1596, 0.8266, 0.9275], ["O", 0.8855, 0.4041, 0.553], ["O", 0.9004, 0.6814, 0.633], ["O", 0.2854, 0.3005, 0.7775], ["O", 0.3312, 0.3071, 0.5023], ["Zr", 0.9279, 0.3554, 0.7224], ["O", 0.7642, 0.7815, 0.8679], ["Ca", 0.764, 0.9724, 0.9933], ["O", 0.6131, 0.9565, 0.3326], ["Ca", 0.5397, 0.8439, 0.4811], ["Ca", 0.2419, 0.2083, 0.3726], ["O", 0.816, 0.1331, 0.5569], ["O", 0.7067, 0.3382, 0.9797], ["O", 0.5058, 0.7411, 0.3089], ["O", 0.5848, 0.2974, 0.1888], ["Ca", 0.1696, 0.3799, 0.9065], ["Ca", 0.1042, 0.6689, 0.3004], ["O", 0.3824, 0.8972, 0.1529], ["O", 0.5808, 0.5507, 0.9409], ["O", 0.1941, 0.798, 0.6641], ["O", 0.6403, 0.6728, 0.4847], ["Ca", 0.1752, 0.3285, 0.6314], ["Zr", 0.7577, 0.2992, 0.5065], ["O", 0.6741, 0.6475, 0.1672], ["O", 0.7097, 0.9269, 0.5534], ["O", 0.939, 0.2635, 0.8745], ["O", 0.0228, 0.4594, 0.0345], ["O", 0.2669, 0.9944, 0.8064], ["O", 0.1748, 0.0317, 0.4095], ["O", 0.2677, 0.7833, 0.3356], ["Zr", 0.1276, 0.9091, 0.7805], ["Ca", 0.5369, 0.0307, 0.1612], ["Zr", 0.8776, 0.3819, 0.9932], ["O", 0.81, 0.7856, 0.3093], ["Ca", 0.9713, 0.8273, 0.976], ["Ca", 0.3294, 0.9074, 0.9717], ["Ca", 0.5061, 0.2831, 0.3766], ["O", 0.6431, 0.877, 0.0999], ["O", 0.763, 0.2075, 0.3466], ["O", 0.2716, 0.526, 0.9631], ["O", 0.2288, 0.653, 0.1524], ["O", 0.9218, 0.9711, 0.0829], ["O", 0.4074, 0.4369, 0.2692], ["Ca", 0.3796, 0.8836, 0.6922], ["Ca", 0.6129, 0.4727, 0.1062], ["Ca", 0.3404, 0.971, 0.334], ["Zr", 0.5543, 0.6186, 0.6278], ["O", 0.173, 0.481, 0.2813], ["O", 0.7011, 0.1155, 0.0957], ["O", 0.5159, 0.0282, 0.7157], ["Zr", 0.749, 0.2538, 0.1821], ["O", 0.0655, 0.2645, 0.3659], ["O", 0.2365, 0.3322, 0.0981], ["O", 0.7006, 0.5717, 0.6945], ["O", 0.9947, 0.7258, 0.1371], ["O", 0.4494, 0.1131, 0.9981], ["Ca", 0.6196, 0.1826, 0.9412], ["Ca", 0.6553, 0.4254, 0.8143], ["Ca", 0.624, 0.7259, 0.9914], ["Ca", 0.6596, 0.8914, 0.7334], ["O", 0.4564, 0.5376, 0.7563], ["O", 0.9908, 0.9827, 0.853], ["O", 0.0647, 0.4429, 0.7516], ["O", 0.7455, 0.298, 0.6862], ["O", 0.3999, 0.1439, 0.2802], ["O", 0.4617, 0.5236, 0.5228], ["Ca", 0.0937, 0.6217, 0.6728], ["Ca", 0.1094, 0.6364, 0.0036], ["O", 0.9925, 0.6785, 0.8482], ["O", 0.5261, 0.7774, 0.6623], ["Ca", 0.0612, 0.3456, 0.1923], ["Zr", 0.1706, 0.8891, 0.5052], ["Ca", 0.8792, 0.8187, 0.4909], ["Zr", 0.6315, 0.1492, 0.6829], ["Zr", 0.2906, 0.4897, 0.1536], ["Zr", 0.4203, 0.5957, 0.9152], ["O", 0.9152, 0.2464, 0.1049], ["O", 0.4336, 0.597, 0.1071]]}, "structure_after_r2scan": {"lattice_angstrom": [[12.017, -0.09, -0.041], [-0.09, 11.962, -0.065], [-0.041, -0.065, 11.712]], "sites_fractional": [["Ca", 0.9095, 0.0918, 0.7256], ["Ca", 0.9919, 0.1162, 0.9988], ["Ca", 0.0324, 0.4353, 0.4327], ["O", 0.6054, 0.1894, 0.5129], ["Ca", 0.4216, 0.3719, 0.6622], ["O", 0.9406, 0.5698, 0.3604], ["Ca", 0.8031, 0.5774, 0.4937], ["Zr", 0.3592, 0.7455, 0.2107], ["O", 0.8001, 0.4265, 0.1528], ["O", 0.8824, 0.9975, 0.3898], ["O", 0.3535, 0.9062, 0.5164], ["Ca", 0.4027, 0.2445, 0.1235], ["O", 0.7286, 0.0656, 0.8124], ["O", 0.4387, 0.7622, 0.9103], ["O", 0.8453, 0.4809, 0.8441], ["O", 0.0115, 0.2339, 0.6425], ["Zr", 0.8413, 0.649, 0.785], ["Zr", 0.6589, 0.7945, 0.2602], ["Ca", 0.3834, 0.1438, 0.8097], ["Ca", 0.8573, 0.6086, 0.204], ["Ca", 0.3023, 0.4821, 0.4328], ["Ca", 0.0089, 0.1174, 0.4739], ["O", 0.6668, 0.4188, 0.4305], ["O", 0.5417, 0.2556, 0.7694], ["Zr", 0.7351, 0.0458, 0.4321], ["O", 0.0497, 0.9616, 0.6115], ["O", 0.1626, 0.5056, 0.5457], ["Ca", 0.5529, 0.5584, 0.3524], ["Ca", 0.9549, 0.885, 0.2511], ["O", 0.0492, 0.8098, 0.4149], ["O", 0.1602, 0.8304, 0.9261], ["O", 0.8841, 0.4109, 0.5513], ["O", 0.8997, 0.6848, 0.6307], ["O", 0.2862, 0.2986, 0.776], ["O", 0.3285, 0.3081, 0.5015], ["Zr", 0.9266, 0.3579, 0.7199], ["O", 0.7654, 0.7795, 0.8724], ["Ca", 0.7658, 0.9705, 0.9995], ["O", 0.6096, 0.9574, 0.3378], ["Ca", 0.5391, 0.8468, 0.4879], ["Ca", 0.2426, 0.2064, 0.3688], ["O", 0.8063, 0.1352, 0.5664], ["O", 0.7073, 0.3355, 0.9774], ["O", 0.4977, 0.7437, 0.3133], ["O", 0.5862, 0.294, 0.1873], ["Ca", 0.1698, 0.3766, 0.9047], ["Ca", 0.1008, 0.6659, 0.2979], ["O", 0.381, 0.8991, 0.1552], ["O", 0.5787, 0.5494, 0.9434], ["O", 0.1923, 0.7965, 0.6605], ["O", 0.6378, 0.6747, 0.479], ["Ca", 0.1744, 0.3302, 0.6297], ["Zr", 0.7557, 0.3045, 0.5055], ["O", 0.6684, 0.6424, 0.1794], ["O", 0.7107, 0.9306, 0.5587], ["O", 0.9372, 0.2611, 0.871], ["O", 0.0236, 0.4577, 0.0337], ["O", 0.2674, 0.9943, 0.8018], ["O", 0.1804, 0.0308, 0.412], ["O", 0.2614, 0.7895, 0.3402], ["Zr", 0.1267, 0.9107, 0.7765], ["Ca", 0.5383, 0.0283, 0.163], ["Zr", 0.8775, 0.3806, 0.9921], ["O", 0.8085, 0.7824, 0.3214], ["Ca", 0.9746, 0.8297, 0.9755], ["Ca", 0.3311, 0.9117, 0.9712], ["Ca", 0.5045, 0.2866, 0.3763], ["O", 0.6478, 0.8726, 0.1097], ["O", 0.7695, 0.2098, 0.3482], ["O", 0.2716, 0.5249, 0.9597], ["O", 0.2261, 0.6529, 0.1515], ["O", 0.925, 0.972, 0.0864], ["O", 0.4076, 0.4339, 0.2628], ["Ca", 0.3798, 0.8749, 0.6975], ["Ca", 0.6148, 0.4676, 0.1063], ["Ca", 0.3505, 0.9746, 0.3404], ["Zr", 0.5566, 0.6166, 0.624], ["O", 0.1756, 0.4802, 0.2798], ["O", 0.7008, 0.1134, 0.0977], ["O", 0.5193, 0.0255, 0.7135], ["Zr", 0.7502, 0.2546, 0.1819], ["O", 0.0696, 0.2624, 0.3656], ["O", 0.2356, 0.33, 0.0954], ["O", 0.7014, 0.5726, 0.6927], ["O", 0.9919, 0.7247, 0.1352], ["O", 0.4473, 0.1076, 0.9957], ["Ca", 0.618, 0.1796, 0.9407], ["Ca", 0.6556, 0.4252, 0.8135], ["Ca", 0.624, 0.7237, 0.9978], ["Ca", 0.6588, 0.8913, 0.7385], ["O", 0.457, 0.5374, 0.7544], ["O", 0.9952, 0.9867, 0.8536], ["O", 0.0647, 0.4437, 0.7514], ["O", 0.7453, 0.3027, 0.6861], ["O", 0.4013, 0.1452, 0.2788], ["O", 0.4645, 0.5182, 0.5183], ["Ca", 0.0911, 0.623, 0.6708], ["Ca", 0.1075, 0.6347, 0.9997], ["O", 0.9925, 0.6808, 0.8459], ["O", 0.5274, 0.7737, 0.6649], ["Ca", 0.063, 0.3459, 0.1912], ["Zr", 0.1753, 0.8831, 0.4976], ["Ca", 0.8915, 0.839, 0.5102], ["Zr", 0.6358, 0.1462, 0.6791], ["Zr", 0.2898, 0.4904, 0.1502], ["Zr", 0.4201, 0.5972, 0.9146], ["O", 0.9135, 0.2473, 0.1055], ["O", 0.4301, 0.6031, 0.108]]}, "run_times": ["r²SCAN and HSE06 on the channel's crystal in our DFT code (8 atoms): 8 s on 16 vCPUs (Intel Xeon).", "melt, quench and vibrations of the glass with PET-MAD, 6 runs (108 atoms): 2,008 to 2,227 s each on 4 vCPUs (AMD EPYC).", "r²SCAN relaxation of the glass in our DFT code, 6 runs (108 atoms): 171 to 905 s each on 16 vCPUs (Intel Xeon).", "levels of the glass in our DFT code, once with HSE06 and twice with dielectric-dependent PBE0, 6 runs (108 atoms): 386 to 726 s each on 16 vCPUs (Intel Xeon).", "melt and quench of the insulator on the channel with PET-MAD, 10 runs (279 atoms): 789 to 1,570 s each on 16 vCPUs (AMD EPYC, Intel Xeon).", "r²SCAN relaxation of the stack in our DFT code, 10 runs (375 atoms): 189 to 492 s each on 16 vCPUs (Intel Xeon)."]}